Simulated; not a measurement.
{"series": "Loss of X from W(O)X4 as a radical, in the gas", "what_changes": "the ligand X", "about": "These values are gathered from the members' own records, and the series may have further members that aren't given here. A pair of members is compared in the methods that have both. The methods disagree on it if two put it in opposite orders, each by more than any stated margin, and it's otherwise too close to tell if one is within that margin. Signs are counted likewise. A percentage is null where the mean size is within the margin. Agreement between methods doesn't show that they're right.", "quantities": [{"quantity": "the reaction's enthalpy at 298 K, in kJ/mol", "methods_and_checks": ["Single points, in Gaussian bases, on PBE0-D3(BJ) structures, with shared vibrational and spin–orbit terms. CCSD(T) is in a triple-zeta basis, with MP2's correction to quadruple zeta. A member may never have been made. The check that follows covers only the members that are marked as within it. On 30 measured transition metals' bond enthalpies (nearly all to F, Cl or methyl, and none of them to Zr or Hf), ωB97M-V is off by a mean of 18 kJ/mol (4.8%), and passes the marks that were set beforehand."], "members": [{"member": "W(O)H4 (X = H)", "ωB97M-V": 263.5, "PBE0-D3(BJ)": 262.5, "r²SCAN-D4": 269.0, "ωB97M(2)": 272.8, "CCSD(T)": 271.3}, {"member": "W(O)Me4 (X = Me)", "note": "It's within the check.", "ωB97M-V": 188.8, "PBE0-D3(BJ)": 183.6, "r²SCAN-D4": 177.6, "ωB97M(2)": 196.8, "CCSD(T)": 188.7}, {"member": "W(O)Et4 (X = Et)", "note": "It's within the check.", "ωB97M-V": 172.2, "PBE0-D3(BJ)": 170.0, "r²SCAN-D4": 168.3, "ωB97M(2)": 193.1, "CCSD(T)": 188.6}, {"member": "WOF4 (X = F)", "note": "It's within the check.", "ωB97M-V": 528.2, "PBE0-D3(BJ)": 526.1, "r²SCAN-D4": 553.6, "ωB97M(2)": 537.4, "CCSD(T)": 538.3}, {"member": "WOCl4 (X = Cl)", "note": "It's within the check.", "ωB97M-V": 269.1, "PBE0-D3(BJ)": 286.5, "r²SCAN-D4": 306.3, "ωB97M(2)": 284.6, "CCSD(T)": 275.6}, {"member": "WOBr4 (X = Br)", "note": "It's within the check.", "ωB97M-V": 178.0, "PBE0-D3(BJ)": 208.7, "r²SCAN-D4": 225.9, "ωB97M(2)": 208.7, "CCSD(T)": 201.2}, {"member": "WOI4 (X = I)", "note": "It's within the check. ωB97M-V's reaction energy is 29 kJ/mol below CCSD(T)'s 145 (both electronic), so the main value is unsure.", "ωB97M-V": 86.4, "PBE0-D3(BJ)": 123.7, "r²SCAN-D4": 129.7, "ωB97M(2)": 123.0, "CCSD(T)": 115.1}, {"member": "WO(NH2)4 (X = NH2, amido)", "ωB97M-V": 279.4, "PBE0-D3(BJ)": 281.2, "r²SCAN-D4": 288.5, "ωB97M(2)": 298.0, "CCSD(T)": 292.6}, {"member": "WO(NMe2)4 (X = NMe2, dimethylamido)", "note": "ωB97M-V's reaction energy is 32 kJ/mol below CCSD(T)'s 243 (both electronic), so the main value is unsure.", "ωB97M-V": 197.2, "PBE0-D3(BJ)": 203.0, "r²SCAN-D4": 214.2, "ωB97M(2)": 229.8, "CCSD(T)": 229.2}, {"member": "WO(NEtMe)4 (X = NEtMe, ethylmethylamido)", "ωB97M-V": 225.9, "PBE0-D3(BJ)": 225.5, "r²SCAN-D4": 237.0, "ωB97M(2)": 256.0}, {"member": "WO(NEt2)4 (X = NEt2, diethylamido)", "ωB97M-V": 228.3, "PBE0-D3(BJ)": 225.6, "r²SCAN-D4": 235.5, "ωB97M(2)": 260.1}, {"member": "WO(OH)4 (X = OH, hydroxo)", "ωB97M-V": 384.2, "PBE0-D3(BJ)": 384.7, "r²SCAN-D4": 404.3, "ωB97M(2)": 397.1, "CCSD(T)": 393.4}, {"member": "WO(OMe)4 (X = OMe, methoxo)", "ωB97M-V": 354.0, "PBE0-D3(BJ)": 350.9, "r²SCAN-D4": 367.3, "ωB97M(2)": 374.4, "CCSD(T)": 375.8}, {"member": "WO(OEt)4 (X = OEt, ethoxo)", "note": "ωB97M-V's reaction energy is 25 kJ/mol below CCSD(T)'s 393 (both electronic), so the main value is unsure.", "ωB97M-V": 351.7, "PBE0-D3(BJ)": 349.2, "r²SCAN-D4": 365.7, "ωB97M(2)": 373.7, "CCSD(T)": 376.8}, {"member": "WO(OiPr)4 (X = OiPr, isopropoxo)", "ωB97M-V": 363.8, "PBE0-D3(BJ)": 361.2, "r²SCAN-D4": 376.3, "ωB97M(2)": 384.3}, {"member": "WO(OtBu)4 (X = OtBu, tert-butoxo)", "ωB97M-V": 342.6, "PBE0-D3(BJ)": 337.1, "r²SCAN-D4": 351.4, "ωB97M(2)": 362.0}], "agreement": {"margin": 4.0, "all methods": {"on_each_member's_sign": {"agree": 16, "disagree": 0}, "on_each_pair's_order": {"agree": 114, "disagree": 3, "too_close_to_tell": 3}}, "PBE0-D3(BJ) against ωB97M-V": {"on_each_member's_sign": {"agree": 16, "disagree": 0}, "on_each_pair's_order": {"agree": 115, "disagree": 3, "too_close_to_tell": 2}, "mean_difference": 4.14, "mean_absolute_difference_as_percent_of_the_mean_size": 2.7, "mean_absolute_difference_in_changes_between_members_as_percent_of_their_mean_size": 9.9}, "r²SCAN-D4 against ωB97M-V": {"on_each_member's_sign": {"agree": 16, "disagree": 0}, "on_each_pair's_order": {"agree": 115, "disagree": 3, "too_close_to_tell": 2}, "mean_difference": 16.1, "mean_absolute_difference_as_percent_of_the_mean_size": 6.5, "mean_absolute_difference_in_changes_between_members_as_percent_of_their_mean_size": 14.5}, "ωB97M(2) against ωB97M-V": {"on_each_member's_sign": {"agree": 16, "disagree": 0}, "on_each_pair's_order": {"agree": 116, "disagree": 1, "too_close_to_tell": 3}, "mean_difference": 21.2, "mean_absolute_difference_as_percent_of_the_mean_size": 7.7, "mean_absolute_difference_in_changes_between_members_as_percent_of_their_mean_size": 8.6}, "CCSD(T) against ωB97M-V": {"on_each_member's_sign": {"agree": 12, "disagree": 0}, "on_each_pair's_order": {"agree": 63, "disagree": 1, "too_close_to_tell": 2}, "mean_difference": 16.2, "mean_absolute_difference_as_percent_of_the_mean_size": 6.0, "mean_absolute_difference_in_changes_between_members_as_percent_of_their_mean_size": 8.6}}}, {"quantity": "the length of the bond that breaks, in Å", "methods_and_checks": ["Relaxed in PBE0-D3(BJ), in the DFT code. On 33 measured gas-phase bond lengths, PBE0-D3(BJ) is off by a mean of 0.009 Å (0.5%), and passes the marks that were set beforehand."], "members": [{"member": "W(O)H4 (X = H)", "PBE0-D3(BJ)": 1.764}, {"member": "W(O)Me4 (X = Me)", "PBE0-D3(BJ)": 2.17}, {"member": "W(O)Et4 (X = Et)", "PBE0-D3(BJ)": 2.199}, {"member": "WOF4 (X = F)", "PBE0-D3(BJ)": 1.843}, {"member": "WOCl4 (X = Cl)", "PBE0-D3(BJ)": 2.282}, {"member": "WOBr4 (X = Br)", "PBE0-D3(BJ)": 2.441}, {"member": "WOI4 (X = I)", "PBE0-D3(BJ)": 2.667}, {"member": "WO(NH2)4 (X = NH2, amido)", "PBE0-D3(BJ)": 1.984}, {"member": "WO(NMe2)4 (X = NMe2, dimethylamido)", "PBE0-D3(BJ)": 2.017}, {"member": "WO(NEtMe)4 (X = NEtMe, ethylmethylamido)", "PBE0-D3(BJ)": 1.991}, {"member": "WO(NEt2)4 (X = NEt2, diethylamido)", "PBE0-D3(BJ)": 1.997}, {"member": "WO(OH)4 (X = OH, hydroxo)", "PBE0-D3(BJ)": 1.927}, {"member": "WO(OMe)4 (X = OMe, methoxo)", "PBE0-D3(BJ)": 1.901}, {"member": "WO(OEt)4 (X = OEt, ethoxo)", "PBE0-D3(BJ)": 1.907}, {"member": "WO(OiPr)4 (X = OiPr, isopropoxo)", "PBE0-D3(BJ)": 1.897}, {"member": "WO(OtBu)4 (X = OtBu, tert-butoxo)", "PBE0-D3(BJ)": 1.892}]}]}